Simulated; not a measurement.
{"formula": "Y7O6F9", "space_group": "C2", "property": "orbital make-up of the electronic states", "method": {"name": "r²SCAN, with Löwdin's projections of the states", "program": "our DFT code", "known_error": "In our tests on 61 crystals, our DFT code and VASP agreed within 0.05 eV on a centre and 1 point on a share nine times in ten, but another choice of orbitals often changes a share by 10 to 60% of itself, and typically moves a centre by 0.1 eV, or by 0.3 for an early metal's d and 0.7 for a metal's p."}, "notes": ["Our DFT code projects the states on free atoms' orbitals, made orthogonal by Löwdin's method, and our own script averages over energy, so counts and shares are approximate.", "A shell's centre is the mean energy of the middle 80% of its filled states, over all its element's atoms, and its marks are the means around their 10% and 90% points. Its count includes its share of the bonds, so a formally empty shell has one too.", "What a shell has below the lowest energy that is counted, as in the 2s bands of N, O and F, is left out, so its count can be short.", "Energies are from the valence-band top, and states are counted down to −12 eV. A shell may have gaps between its marks, so its centre is a mean and needn't be a level. Weight in a distant band can pull a mark far out, and the centre too.", "The shares of the highest filled and the lowest empty state are means over any states that are degenerate with them. Those within 0.3 eV can differ, since a flatter band nearby can outweigh that state.", "The rest of the states lies in shells that aren't named, such as most elements' outer s, or in no orbital, as between the atoms. At the lowest empty state it is so large that the named shells are a poor description. Most metals' empty p shells aren't projected on, so their neighbours' counts and shares take in part of that weight.", "The d shell of Y is wide enough to take in part of the neighbours' states, so its weight in the filled states can be too high.", "The remaining notes are on the crystal's structure and ground state.", "The gap in r²SCAN is typically 20 to 30% too narrow, by our tests."], "structure": {"cell": {"a": 38.525, "b": 5.526, "c": 5.437, "beta": 90.17}, "sites": [["Y", "4c", 0.0352, 0.0018, 0.2102], ["Y", "4c", 0.0352, 0.5028, 0.7912], ["Y", "4c", 0.1063, 0.0326, 0.7995], ["Y", "4c", 0.1061, 0.5282, 0.2069], ["Y", "4c", 0.1764, 0.5, 0.7887], ["Y", "4c", 0.1771, 0.9743, 0.2112], ["Y", "4c", 0.2495, 0.0494, 0.7761], ["O", "2a", 0, 0.2408, 0], ["O", "2a", 0, 0.7405, 0], ["O", "4c", 0.0718, 0.2768, 0.0186], ["O", "4c", 0.0716, 0.7773, 0.9849], ["O", "4c", 0.1431, 0.7519, 0.976], ["O", "4c", 0.1451, 0.2517, 0.0319], ["O", "4c", 0.216, 0.7701, 0.9618], ["F", "2b", 0, 0.3201, 0.5], ["F", "2b", 0, 0.8191, 0.5], ["F", "4c", 0.0658, 0.1769, 0.5291], ["F", "4c", 0.0659, 0.678, 0.4732], ["F", "4c", 0.1306, 0.3685, 0.5575], ["F", "4c", 0.1325, 0.8609, 0.4572], ["F", "4c", 0.1941, 0.6153, 0.4074], ["F", "4c", 0.1947, 0.132, 0.5932], ["F", "4c", 0.2144, 0.2703, 0.047], ["F", "4c", 0.2498, 0.4238, 0.6127]], "relaxed_in": "r²SCAN", "starting_structure": "a calculated one from the Materials Project"}, "values": {"filled_shells": {"Y 4d": {"electrons_per_atom": 1.1, "centre_eV": -3.01, "lower_mark_eV": -5.4, "upper_mark_eV": -1.1}, "O 2p": {"electrons_per_atom": 4.9, "centre_eV": -1.52, "lower_mark_eV": -2.7, "upper_mark_eV": -0.5}, "F 2p": {"electrons_per_atom": 5.6, "centre_eV": -4.22, "lower_mark_eV": -5.6, "upper_mark_eV": -2.8}}, "shares_within_0.3_eV_of_the_valence_band_top_percent": {"O 2p": 90, "Y 4d": 5, "F 2p": 1, "the rest": 3}, "shares_within_0.3_eV_of_the_conduction_band_bottom_percent": {"Y 4d": 83, "F 2p": 4, "O 2p": 4, "the rest": 9}, "shares_of_the_highest_filled_state_percent": {"O 2p": 91, "Y 4d": 5, "F 2p": 2, "the rest": 2}, "shares_of_the_lowest_empty_state_percent": {"Y 4d": 34, "O 2p": 2, "F 2p": 1, "the rest": 64}}, "ground_state": {"method": "r²SCAN", "program": "our DFT code", "energy_above_hull_meV_per_atom": 13, "magnetic_order": "none"}, "run_times": {"this_property": ["Our DFT code, r²SCAN single point with density of states (44 atoms, 5×5×5 k-mesh, 10×10×10 k-mesh for the density of states): 19 min on 16 vCPUs (AMD EPYC)."]}}